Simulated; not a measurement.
{"formula": "BaLa2BeO5", "space_group": "P2_1/c", "property": "electronic permittivity and Born charges", "method": {"name": "HSE06 perturbation theory, with the ions held, on the structure from r²SCAN", "program": "dft", "known_error": "In our tests of HSE06 on 19 crystals without moments, the electronic permittivity was typically 2% from the measured one, and at worst 35% too low."}, "notes": ["The indices and the reflectance, at normal incidence, hold well below the gap and above the vibrations, and the polarisability is by Clausius and Mossotti's relation. A single permittivity is a mean over directions, and the single index and the reflectance follow from the mean electronic permittivity. The principal indices are listed lowest first, and the birefringence is their spread.", "Tensors have x along a and y in the plane of a and b, and a Born tensor is that of the atom at its site's listed position, with a row for each direction of the field. An element's sites are numbered in the structure's order.", "The structure's stability wasn't tested in HSE06.", "The remaining notes are on the crystal's structure and ground state.", "The gap in r²SCAN is typically 20 to 30% too narrow, by our tests."], "structure": {"cell": {"a": 7.508, "b": 6.819, "c": 9.905, "beta": 90.69}, "sites": [["Ba", "4e", 0.0196, 0.0825, 0.3276], ["La", "4e", 0.2539, 0.5915, 0.4774], ["La", "4e", 0.4764, 0.083, 0.3246], ["Be", "4e", 0.259, 0.1922, 0.5969], ["O", "4e", 0.0702, 0.1938, 0.0629], ["O", "4e", 0.2747, 0.5159, 0.011], ["O", "4e", 0.275, 0.1315, 0.766], ["O", "4e", 0.2819, 0.6656, 0.7166], ["O", "4e", 0.4388, 0.1825, 0.0645]], "relaxed_in": "r²SCAN", "starting_structure": "a measured one from the Crystallography Open Database"}, "values": {"electronic_permittivity": 4.13, "refractive_index": 2.03, "principal_refractive_indices": [2.016, 2.032, 2.049], "birefringence": 0.033, "reflectance_below_the_gap": 0.116, "electronic_polarisability_Å3_per_formula_unit": 15.5, "electronic_permittivity_tensor": [[4.2, 0, 0.02], [0, 4.07, 0], [0.02, 0, 4.13]], "born_charges_e": [{"site": "Ba", "mean": 2.76, "tensor": [[3.09, 0.07, -0.04], [0.07, 2.47, -0.06], [-0.05, -0.08, 2.7]]}, {"site": "La1", "mean": 4.07, "tensor": [[4.21, 0.07, 0.01], [0.04, 4.0, 0.08], [-0.04, 0, 4.0]]}, {"site": "La2", "mean": 3.98, "tensor": [[3.9, 0.03, 0.1], [0.08, 4.07, -0.1], [0.15, -0.04, 3.99]]}, {"site": "Be", "mean": 1.8, "tensor": [[1.88, -0.1, 0.06], [-0.03, 1.8, -0.01], [0.04, -0.02, 1.73]]}, {"site": "O1", "mean": -2.47, "tensor": [[-2.93, -0.03, -0.05], [-0.09, -2.34, -0.08], [-0.11, -0.09, -2.15]]}, {"site": "O2", "mean": -2.51, "tensor": [[-2.51, -0.06, -0.02], [-0.01, -2.41, 0.02], [-0.01, -0.07, -2.61]]}, {"site": "O3", "mean": -2.54, "tensor": [[-2.41, -0.02, 0.01], [-0.05, -2.59, 0.06], [0.06, 0.05, -2.61]]}, {"site": "O4", "mean": -2.66, "tensor": [[-2.54, -0.02, -0.13], [-0.05, -2.63, 0.09], [-0.17, 0.16, -2.8]]}, {"site": "O5", "mean": -2.44, "tensor": [[-2.7, 0.06, 0.07], [0.11, -2.36, -0.09], [0.12, -0.12, -2.26]]}]}, "ground_state": {"method": "r²SCAN", "program": "dft", "energy_above_hull_meV_per_atom": 0, "magnetic_order": "none"}, "run_times": {"this_property": ["HSE06 single point (36 atoms, 8 k-points): 35 s on 16 vCPUs (Intel Xeon).", "HSE06 DFPT permittivity and Born charges with their ground state (36 atoms, 8 k-points, further k-points of its own for the field's response): 2.5 min on 32 vCPUs (Intel Xeon).", "Together these used 89 vCPU-minutes."]}}